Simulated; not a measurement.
{"series": "A metal's adatom takes a ligand from the terrace and desorbs (the metal and its face: Ti on Ti(0001); the element that it takes: Br; the atoms of that element that it already has: 2; its other ligands, which are O atoms: 0)", "what_changes": "the atoms of that element on the cell's terrace", "about": "These values are gathered from the members' own records, and the series may have further members that aren't given here. A pair of members is compared in the methods that have both. The methods disagree on it if two put it in opposite orders, each by more than any stated margin, and it's otherwise too close to tell if one is within that margin. Signs are counted likewise. A percentage is null where the mean size is within the margin. Agreement between methods doesn't show that they're right.", "quantities": [{"quantity": "the reaction energy of the ligand's uptake, to the lowest adsorbed product found, in eV", "methods_and_checks": ["Plane-wave PAW DFT on slabs in the DFT code, with no zero-point terms. A learned potential proposed the structures, r²SCAN+rVV10 converged them, and any other method is a single point on those. This sort of step hasn't been checked against measurements. In a related check of 14 measured bonds of H, O, Cl and I atoms to metals, r²SCAN+rVV10 overbound by a mean 12% (28% in the four with a halogen), where RPBE erred by 5%. The methods' agreement is therefore also counted without them."], "members": [{"member": "1", "note": "Its own record lists a doubt.", "r²SCAN+rVV10": 0.32, "rev-vdW-DF2": 0.36, "RPBE": 0.3}, {"member": "4", "note": "Its own record lists a doubt. It counts from a form of the surface 0.14 eV below the prepared one. One of its adsorbed product's ligands still sits in a hollow of the terrace.", "r²SCAN+rVV10": 0.08, "rev-vdW-DF2": 0.15, "RPBE": 0.08}], "agreement": {"margin": 0.03, "rev-vdW-DF2 against r²SCAN+rVV10": {"on_each_member's_sign": {"agree": 2, "disagree": 0}, "on_each_pair's_order": {"agree": 1, "disagree": 0}, "mean_difference": 0.055, "mean_absolute_difference_as_percent_of_the_mean_size": 27.5, "mean_absolute_difference_in_changes_between_members_as_percent_of_their_mean_size": 12.5}, "RPBE against r²SCAN+rVV10": {"on_each_member's_sign": {"agree": 2, "disagree": 0}, "on_each_pair's_order": {"agree": 1, "disagree": 0}, "mean_difference": -0.01, "mean_absolute_difference_as_percent_of_the_mean_size": 5.0, "mean_absolute_difference_in_changes_between_members_as_percent_of_their_mean_size": 8.3}}}, {"quantity": "the desorption energy of the lowest adsorbed product found, in eV", "methods_and_checks": ["Plane-wave PAW DFT on slabs in the DFT code, with no zero-point terms. A learned potential proposed the structures, r²SCAN+rVV10 converged them, and any other method is a single point on those. This sort of step hasn't been checked against measurements. In a related check of 14 measured bonds of H, O, Cl and I atoms to metals, r²SCAN+rVV10 overbound by a mean 12% (28% in the four with a halogen), where RPBE erred by 5%. The methods' agreement is therefore also counted without them."], "members": [{"member": "1", "note": "Its own record lists a doubt.", "r²SCAN+rVV10": 4.91, "rev-vdW-DF2": 5.06, "RPBE": 3.48}, {"member": "4", "note": "Its own record lists a doubt. One of its adsorbed product's ligands still sits in a hollow of the terrace.", "r²SCAN+rVV10": 5.23, "rev-vdW-DF2": 5.41, "RPBE": 3.51}], "agreement": {"margin": 0.03, "all methods but RPBE": {"on_each_member's_sign": {"agree": 2, "disagree": 0}, "on_each_pair's_order": {"agree": 1, "disagree": 0}}, "all methods": {"on_each_member's_sign": {"agree": 2, "disagree": 0}, "on_each_pair's_order": {"agree": 0, "disagree": 0, "too_close_to_tell": 1}}, "rev-vdW-DF2 against r²SCAN+rVV10": {"on_each_member's_sign": {"agree": 2, "disagree": 0}, "on_each_pair's_order": {"agree": 1, "disagree": 0}, "mean_difference": 0.165, "mean_absolute_difference_as_percent_of_the_mean_size": 3.3, "mean_absolute_difference_in_changes_between_members_as_percent_of_their_mean_size": 9.4}, "RPBE against r²SCAN+rVV10": {"on_each_member's_sign": {"agree": 2, "disagree": 0}, "on_each_pair's_order": {"agree": 0, "disagree": 0, "too_close_to_tell": 1}, "mean_difference": -1.58, "mean_absolute_difference_as_percent_of_the_mean_size": 31.1, "mean_absolute_difference_in_changes_between_members_as_percent_of_their_mean_size": 90.6}}}, {"quantity": "the reaction energy, to the product in the gas, in eV", "methods_and_checks": ["Plane-wave PAW DFT on slabs in the DFT code, with no zero-point terms. A learned potential proposed the structures, r²SCAN+rVV10 converged them, and any other method is a single point on those. This sort of step hasn't been checked against measurements. In a related check of 14 measured bonds of H, O, Cl and I atoms to metals, r²SCAN+rVV10 overbound by a mean 12% (28% in the four with a halogen), where RPBE erred by 5%. The methods' agreement is therefore also counted without them."], "members": [{"member": "1", "note": "Its own record lists a doubt.", "r²SCAN+rVV10": 5.24, "rev-vdW-DF2": 5.42, "RPBE": 3.78}, {"member": "4", "note": "Its own record lists a doubt. It counts from a form of the surface 0.14 eV below the prepared one. One of its adsorbed product's ligands still sits in a hollow of the terrace.", "r²SCAN+rVV10": 5.31, "rev-vdW-DF2": 5.56, "RPBE": 3.58}], "agreement": {"margin": 0.03, "all methods but RPBE": {"on_each_member's_sign": {"agree": 2, "disagree": 0}, "on_each_pair's_order": {"agree": 1, "disagree": 0}}, "all methods": {"on_each_member's_sign": {"agree": 2, "disagree": 0}, "on_each_pair's_order": {"agree": 0, "disagree": 1}}, "rev-vdW-DF2 against r²SCAN+rVV10": {"on_each_member's_sign": {"agree": 2, "disagree": 0}, "on_each_pair's_order": {"agree": 1, "disagree": 0}, "mean_difference": 0.215, "mean_absolute_difference_as_percent_of_the_mean_size": 4.1, "mean_absolute_difference_in_changes_between_members_as_percent_of_their_mean_size": 100.0}, "RPBE against r²SCAN+rVV10": {"on_each_member's_sign": {"agree": 2, "disagree": 0}, "on_each_pair's_order": {"agree": 0, "disagree": 1}, "mean_difference": -1.59, "mean_absolute_difference_as_percent_of_the_mean_size": 30.2, "mean_absolute_difference_in_changes_between_members_as_percent_of_their_mean_size": 385.7}}}]}